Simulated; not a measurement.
{"material": "amorphous Si₇₀Ge₃₀ oxide", "nominal_atomic_percent": {"Ge": 10.0, "O": 66.67, "Si": 23.33}, "how_its_cells_were_made": "The learned potential PET-MAD-S 1.6 cooled 6 melts of about 100 atoms (starting temperature 4000 to 4500 K) at 88 to 99 K/ps, with its pressure corrected to DFT's, to 45% of their starting temperature, and then to 300 K in a few ps. VASP, in r²SCAN+rVV10 without spin, then relaxed each glass's atoms and volume at 0 K. Springs kept the hot anions from pairing. So fast a quench leaves more disorder than a real glass has, and the composition may really crystallise or unmix.", "cell": "Number 3 of 6. One cell's values scatter about the glass's.", "atoms_in_the_cell": {"Ge": 10, "O": 68, "Si": 24}, "structure": {"method": "A learned potential's quench, last relaxed in r²SCAN+rVV10 by our DFT code.", "cubic_cell_side_angstrom": 11.583, "positions_angstrom": {"Ge": [[1.8, 2.43, 11.05], [0.51, 8.44, 8.81], [8.67, 1.06, 9.34], [10.68, 10.62, 7.12], [9.18, 5.91, 4.59], [10.59, 10.01, 4.63], [4.89, 0.51, 2.31], [5.52, 8.18, 11.2], [1.28, 3.56, 6.42], [11.52, 1.04, 3.17]], "O": [[2.43, 10.82, 6.52], [6.97, 7.39, 0.27], [4.04, 10.72, 1.7], [8.44, 6.59, 8.32], [5.57, 5.2, 11.57], [4.0, 2.61, 8.62], [3.08, 8.68, 3.12], [7.94, 1.92, 3.95], [10.65, 5.15, 0.85], [10.58, 0.87, 1.71], [5.2, 7.59, 4.29], [2.86, 6.35, 4.34], [9.14, 4.91, 10.23], [6.64, 4.94, 9.19], [8.71, 9.52, 10.15], [6.78, 9.96, 8.3], [8.75, 4.12, 7.78], [10.64, 2.21, 4.09], [9.05, 4.2, 4.65], [2.88, 3.94, 3.3], [9.58, 2.85, 0.23], [2.23, 0.73, 8.56], [7.58, 6.58, 4.61], [1.54, 1.62, 2.97], [7.2, 8.53, 2.85], [9.06, 8.83, 7.51], [9.07, 11.24, 8.25], [3.98, 1.94, 2.06], [0.95, 5.61, 2.66], [1.89, 9.38, 0.92], [0.08, 0.49, 7.04], [11.01, 9.82, 0.06], [1.97, 3.27, 0.96], [11.27, 9.97, 8.7], [9.99, 2.09, 8.87], [5.24, 7.16, 9.81], [9.55, 0.31, 11.0], [0.15, 11.01, 3.75], [3.17, 1.36, 10.83], [5.6, 0.4, 3.96], [9.74, 9.04, 3.45], [3.31, 8.54, 5.72], [11.44, 9.32, 6.01], [1.01, 4.52, 5.01], [5.47, 9.76, 10.51], [1.96, 1.95, 6.17], [6.21, 6.09, 2.42], [9.88, 6.65, 6.0], [1.78, 3.57, 9.74], [8.63, 9.91, 1.13], [9.24, 2.15, 6.28], [1.97, 8.47, 7.92], [4.83, 0.17, 9.04], [10.03, 6.32, 3.14], [11.32, 3.61, 7.21], [8.07, 10.97, 3.43], [11.03, 7.17, 8.26], [3.96, 5.04, 9.44], [0.91, 8.03, 10.45], [8.04, 4.95, 0.98], [0.28, 1.59, 11.08], [6.57, 0.83, 1.77], [11.51, 7.59, 1.32], [4.3, 8.2, 0.86], [9.58, 10.96, 5.72], [2.45, 4.43, 7.37], [7.13, 1.4, 9.74], [4.28, 9.5, 7.97]], "Si": [[0.56, 8.68, 0.31], [3.34, 9.26, 1.64], [8.33, 9.8, 8.59], [7.12, 0.68, 3.33], [9.87, 2.98, 7.52], [11.18, 6.17, 2.0], [10.45, 1.5, 0.24], [8.4, 9.58, 2.7], [3.62, 1.18, 9.26], [8.22, 5.11, 8.92], [3.61, 7.78, 4.36], [5.37, 5.55, 9.98], [1.69, 0.58, 7.05], [9.19, 2.59, 4.73], [9.35, 4.46, 0.18], [6.55, 7.2, 3.54], [2.97, 9.37, 7.03], [6.71, 5.88, 0.91], [3.05, 3.92, 8.78], [1.94, 5.14, 3.84], [5.32, 10.23, 8.95], [2.59, 2.68, 2.34], [9.48, 10.22, 11.39], [9.63, 7.28, 7.47]]}}, "density": {"method": "The volume that VASP's r²SCAN+rVV10 gave after the learned potential's quench.", "known_error": "It was 4% from the measured density (root mean square) in 45 oxide glasses and dense films.", "g_per_cm3": 2.66}, "thermal_conductivity": {"method": "Calculated by the harmonic theory of Allen and Feldman, in r²SCAN+rVV10 without spin, by our plane-wave PAW DFT code. That relaxed the cell's atoms again at its volume, to 0.003 eV/Å, and found its force constants by perturbation theory, at 500 eV and Γ. They were interpolated to 4×4×4 wavevectors, with the long-ranged forces of the Born charges. A mode's diffusivity sums its couplings to the others by the heat flux, and we gave that sum's delta function a Gaussian's standard deviation of 1.4 meV, which is four spacings of the lower half of the modes. The modes have Bose–Einstein statistics, and the structure is frozen at every temperature. Anharmonicity, the long free paths of sound waves, any electrons' heat and a film's interfaces are left out.", "known_error": "It usually reads low, and it failed its check on films. For about 55 bulk oxide glasses at room temperature, it gave a median 0.8 of the measured value, and 0.65 to 1.1 for eight in ten. About a quarter of those were measured as diffusivities, which we multiplied by our own heat capacities. For 19 oxide and nitride films the median was 0.8 too, but that range was 0.5 to 1.6, and it predicted the changes between one laboratory's films no better than assuming none. In–Zn and In–Ga–Zn oxides read 0.45 to 0.75, and no oxide of Hf or Zr could be checked. Other temperatures are nearly unchecked, and the cold values can be much lower still, as Si₃N₄'s was at 100 K.", "at_300_k_w_per_m_k": 0.818, "along_x_y_and_z_at_300_k_w_per_m_k": [0.874, 0.79, 0.789], "by_temperature_w_per_m_k": {"100 K": 0.482, "150 K": 0.624, "200 K": 0.713, "250 K": 0.773, "300 K": 0.818, "400 K": 0.878, "500 K": 0.915, "600 K": 0.94}}, "dielectric_response": {"method": "Perturbation theory in r²SCAN+rVV10 by our DFT code, on a shifted 2×2×2 mesh, with the ions' part from the harmonic modes at Γ. One soft mode can dominate that part in a cell.", "known_error": "These weren't themselves checked against measurements. In 356 oxide cells both constants were a median 2% above those of a method in VASP, whose static constant erred by about 25% against measured oxides. That one was 1.6 to 1.8 times too high for five of nine films with much La or Zr, and only 0.4 to 0.6 of the four highest measured constants, those of Nb₂O₅, SrTa₂O₆, LaLuO₃ and a bismuth borate.", "electronic_dielectric_constant": 2.28, "static_dielectric_constant": 4.36, "mean_born_charges_e": {"Ge": 3.12, "O": -1.63, "Si": 3.31}}, "run_times": ["r²SCAN+rVV10 relaxation, perturbation theory with a field and Allen–Feldman sums in our DFT code (102 atoms): 537 s on 16 vCPUs (AMD EPYC)."]}